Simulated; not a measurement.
{"material": "Hf0.5Zr0.5O2, as a (101) film at 0% biaxial strain", "series": ["Hf0.5Zr0.5O2, in a cell of 32 formula units, as a film at 0% strain: the film's plane changes", "Fluorite oxides, in a cell of 32 formula units, as a (101) film at 0% strain: the host changes", "Hf0.5Zr0.5O2, in a cell of 32 formula units, as a (101) film: the strain changes"], "method": "Plane-wave PAW DFT in our DFT code, with static nuclei, in a neutral periodic cell of 32 formula units, Hf16Zr16O64. Structures were searched with the learned potential PET-MAD, which also proposed the steps, and relaxed on r²SCAN+rVV10's forces at the k-point (¼, ¼, ¼). Values in r²SCAN, PBEsol and LDA are each relaxed again in that functional, on its own lattice, and HSE06's are single points on the r²SCAN+rVV10 structures. Energies, gaps and charges are taken on four k-points that include Γ, after a search for lower electronic states, which also tries spin in the main method, and in the others if the gap is narrow. A gap is between the last filled and the first empty level there, a defect's included. The smooth cutoff is centred at 570 eV, or 510 eV in HSE06. The film is a bulk cell with no surfaces, whose plane is held at this strain from the same composition's stress-free polar phase (positive is tensile). It can stretch and shear out of that plane. The polar phase's long axis is a, its polar and spacer layers alternate along b, and its polar axis is c. Space groups are those of the pure oxides. Each phase was tested for a plateau by relaxing its atoms further, towards 0.001 eV/Å, and then its cell if they moved, and any fall of over 0.5 meV per formula unit was kept. The cations are in one fixed quasi-random arrangement. Coordinations are Hoppe's effective ones, with their weighted bond lengths. Each rival phase is clamped to the same plane, in the lowest of the orientations that fit it best. The polar phase has the film's named orientation, and is listed again in its own lowest one, which is the fair match for its rivals. Lattices are in the first one's axes. Only a second search, over more orientations, found the monoclinic phase. The first search's cell relaxed to a structure nearer to the polar phase, and ended 91.4 meV per formula unit lower in r²SCAN+rVV10. The other methods keep the main one's orientations, which needn't be their lowest, as the functionals differ in how far they favour a denser one. A phase that wasn't found may last in an orientation that fits less well. Two cells' levels are lined up by the mean electrostatic potential at their O atoms. There is no vibrational, surface or interface energy.", "known_errors": ["The checks against measurements give mean differences, for r²SCAN+rVV10 unless another method is named. Our marks were set beforehand. A value's is in brackets, and changes between compositions or stresses have to be within 50% of their size, with 80% going the right way.", "The polar phase's lattice constants, against measured ones of HfO2 with Ce, Y or Zr and of ZrO2: 0.6% off on 16 values (mark 1%). This met our marks.", "The HSE06 gap, against a film of Hf0.5Zr0.5O2: 6% too high on 1 value (mark 10%). This met our marks.", "The tetragonal phase's energy over the monoclinic's at 0 K, against the heats of that change in hot HfO2 and ZrO2: 28% too high on 2 values (mark 30%); the change is 98% off. This missed our marks.", "Whether the dopants with which one lab found a high remanent polarisation (Y, La, Sr, Ba, Nd, Sm and Er) favour polar over monoclinic HfO2, at 6.25%, more than those with a low one (Al, Ga, In, Mg, Co and Ni): 42 of 42 pairs go the right way. This met our marks. The order within either group wasn't tested.", "Which way HfO2's phases move with more Y, Sr, Ba, Mg or Ce, against experiment: 5 of 6 go the right way. This met our marks. The wrong one is Mg's.", "Other dopants weren't checked, nor the effects of vacancies or strain.", "VASP's r²SCAN+rVV10 differs by 6% on 23 energies (of 36 meV per formula unit on average).", "In undoped crystals, on 33 energies (of 47 meV per formula unit on average), the differences from the RPA are 6% for r²SCAN+rVV10, 33% for r²SCAN, 13% for PBEsol, 35% for LDA and 50% for HSE06.", "A doped cell's stress-free phases are searched twice, the second time harder. So a lower form may remain.", "Another quasi-random arrangement of the dopants changed 84 energies between phases by 24% on average, and 28 meV per formula unit at most."], "energy_over_the_polar_phase_meV_per_formula_unit": {"monoclinic (P2₁/c)": {"r²SCAN+rVV10": 91.8, "r²SCAN": 92.3, "PBEsol": 83.4, "LDA": 88.7, "HSE06": 99.0, "methods_agree_on_the_sign": "yes"}, "antipolar orthorhombic (Pbca)": {"r²SCAN+rVV10": -15.7, "r²SCAN": -12.0, "PBEsol": -12.9, "LDA": -14.8, "HSE06": -10.4, "methods_agree_on_the_sign": "yes"}, "tetragonal (P4₂/nmc)": {"r²SCAN+rVV10": 55.2, "r²SCAN": 57.6, "PBEsol": 51.8, "LDA": 40.8, "HSE06": 55.6, "methods_agree_on_the_sign": "yes"}, "best-oriented polar": {"r²SCAN+rVV10": 0.0, "r²SCAN": 0.0, "PBEsol": 0.0, "LDA": 0.0, "HSE06": 0.0, "methods_agree_on_the_sign": "too close to tell"}}, "lowest_of_these": {"r²SCAN+rVV10": "antipolar", "r²SCAN": "antipolar", "PBEsol": "antipolar", "LDA": "antipolar", "HSE06": "antipolar"}, "changes": {"from": "Hf0.5Zr0.5O2, stress-free", "the monoclinic (P2₁/c) phase's energy over that of the polar phase in the film's named orientation, in meV per formula unit": {"r²SCAN+rVV10": 130.7, "r²SCAN": 148.0, "PBEsol": 139.8, "LDA": 132.9, "HSE06": 164.6, "methods_agree_on_the_sign": "yes"}, "the antipolar orthorhombic (Pbca) phase's energy over that of the polar phase in the film's named orientation, in meV per formula unit": {"r²SCAN+rVV10": 1.1, "r²SCAN": 1.0, "PBEsol": 1.1, "LDA": 1.1, "HSE06": 0.1, "methods_agree_on_the_sign": "too close to tell"}, "the tetragonal (P4₂/nmc) phase's energy over that of the polar phase in the film's named orientation, in meV per formula unit": {"r²SCAN+rVV10": 1.3, "r²SCAN": 1.2, "PBEsol": 1.3, "LDA": 1.6, "HSE06": 1.4, "methods_agree_on_the_sign": "too close to tell"}, "the polar phase's gap, in eV": {"r²SCAN+rVV10": 0.0, "r²SCAN": 0.0, "PBEsol": 0.0, "LDA": 0.01, "HSE06": 0.0, "methods_agree_on_the_sign": "too close to tell"}, "the polar phase's last filled and first empty levels, in eV": {"HSE06": [0.0, 0.0]}}, "phases": {"polar orthorhombic (Pca2₁)": {"search": "PET-MAD relaxed 1 start, of which 1 kept this phase, and r²SCAN+rVV10 refined 1.", "r²SCAN+rVV10": {"a_b_c_A": [5.25, 5.04, 5.063], "volume_per_cation_site_A3": 33.49, "by_element": {"Hf": {"coordination": 6.8, "bond_A": 2.133, "bader_charge_e": 2.73}, "Zr": {"coordination": 6.8, "bond_A": 2.145, "bader_charge_e": 2.69}, "O": {"coordination": 3.4, "bond_A": 2.138, "bader_charge_e": -1.36}}, "mean_anion_shifts_from_fluorite_A": {"tetragonal_along_a": 0.354, "polar_along_c": 0.288, "antipolar_along_c": 0.284}, "mean_stress_in_the_plane_GPa": -0.1}, "r²SCAN": {"a_b_c_A": [5.265, 5.051, 5.078]}, "PBEsol": {"a_b_c_A": [5.242, 5.034, 5.055]}, "LDA": {"a_b_c_A": [5.197, 4.997, 5.013]}, "gap_eV": {"r²SCAN+rVV10": 4.58, "r²SCAN": 4.58, "PBEsol": 4.03, "LDA": 4.06, "HSE06": 5.72}}, "monoclinic (P2₁/c)": {"search": "PET-MAD relaxed 14 starts, of which 14 kept this phase, and r²SCAN+rVV10 refined 12.", "r²SCAN+rVV10": {"a_b_c_A": [5.295, 5.04, 5.014], "angles_deg": [93.5, 90.0, 93.3], "volume_per_cation_site_A3": 33.33, "by_element": {"Hf": {"coordination": 6.6, "bond_A": 2.124, "bader_charge_e": 2.72}, "Zr": {"coordination": 6.6, "bond_A": 2.137, "bader_charge_e": 2.68}, "O": {"coordination": 3.3, "bond_A": 2.127, "bader_charge_e": -1.35}}, "mean_stress_in_the_plane_GPa": -1.9}, "r²SCAN": {"a_b_c_A": [5.307, 5.051, 5.035], "angles_deg": [93.7, 90.0, 93.5]}, "PBEsol": {"a_b_c_A": [5.291, 5.034, 5.01], "angles_deg": [93.7, 89.9, 93.5]}, "LDA": {"a_b_c_A": [5.251, 4.997, 4.964], "angles_deg": [93.5, 89.9, 93.3]}, "gap_eV": {"r²SCAN+rVV10": 4.62, "r²SCAN": 4.61, "PBEsol": 4.04, "LDA": 4.05, "HSE06": 5.73}, "last_filled_and_first_empty_levels'_shifts_from_the_polar_phase_eV": {"HSE06": [-0.22, -0.21]}}, "antipolar orthorhombic (Pbca)": {"search": "PET-MAD relaxed 4 starts, of which 4 kept this phase, and r²SCAN+rVV10 refined 4.", "r²SCAN+rVV10": {"a_b_c_A": [5.233, 5.04, 5.062], "angles_deg": [90.0, 90.2, 90.0], "volume_per_cation_site_A3": 33.38, "by_element": {"Hf": {"coordination": 6.9, "bond_A": 2.138, "bader_charge_e": 2.73}, "Zr": {"coordination": 6.8, "bond_A": 2.15, "bader_charge_e": 2.69}, "O": {"coordination": 3.5, "bond_A": 2.142, "bader_charge_e": -1.36}}, "mean_stress_in_the_plane_GPa": 1.2}, "r²SCAN": {"a_b_c_A": [5.245, 5.051, 5.078], "angles_deg": [90.0, 90.2, 90.0]}, "PBEsol": {"a_b_c_A": [5.227, 5.034, 5.055], "angles_deg": [90.0, 90.2, 90.0]}, "LDA": {"a_b_c_A": [5.186, 4.997, 5.011], "angles_deg": [90.0, 90.2, 90.0]}, "gap_eV": {"r²SCAN+rVV10": 4.51, "r²SCAN": 4.49, "PBEsol": 3.95, "LDA": 3.98, "HSE06": 5.64}, "last_filled_and_first_empty_levels'_shifts_from_the_polar_phase_eV": {"HSE06": [-0.11, -0.18]}}, "tetragonal (P4₂/nmc)": {"search": "PET-MAD relaxed 2 starts, of which 2 kept this phase, and r²SCAN+rVV10 refined 2.", "r²SCAN+rVV10": {"a_b_c_A": [5.199, 5.04, 5.072], "angles_deg": [90.0, 90.5, 90.0], "volume_per_cation_site_A3": 33.22, "by_element": {"Hf": {"coordination": 6.6, "bond_A": 2.138, "bader_charge_e": 2.74}, "Zr": {"coordination": 6.7, "bond_A": 2.152, "bader_charge_e": 2.7}, "O": {"coordination": 3.3, "bond_A": 2.145, "bader_charge_e": -1.36}}, "mean_stress_in_the_plane_GPa": -0.8}, "r²SCAN": {"a_b_c_A": [5.221, 5.051, 5.083], "angles_deg": [90.0, 90.5, 90.0]}, "PBEsol": {"a_b_c_A": [5.182, 5.034, 5.065], "angles_deg": [90.0, 90.6, 90.0]}, "LDA": {"a_b_c_A": [5.119, 4.997, 5.027], "angles_deg": [90.0, 90.8, 90.0]}, "gap_eV": {"r²SCAN+rVV10": 4.84, "r²SCAN": 4.85, "PBEsol": 4.24, "LDA": 4.16, "HSE06": 5.96}, "last_filled_and_first_empty_levels'_shifts_from_the_polar_phase_eV": {"HSE06": [-0.19, 0.06]}}, "non-polar orthorhombic (Pbcn)": {"search": "PET-MAD relaxed 2 starts, of which 0 kept this phase, and r²SCAN+rVV10 refined 1.", "not_found": "In r²SCAN+rVV10 it relaxed to a structure nearer to the polar phase. It ended 0.03 Å rms from the pure polar phase, with 0 atoms over 0.7 Å from its sites, and 1% of the way to the monoclinic phase. That end lies at +0.0 meV per formula unit from the polar phase."}, "best-oriented polar": {"search": "PET-MAD relaxed 4 starts, of which 4 kept this phase, and r²SCAN+rVV10 refined 4.", "r²SCAN+rVV10": {"a_b_c_A": [5.25, 5.04, 5.063], "volume_per_cation_site_A3": 33.49, "by_element": {"Hf": {"coordination": 6.8, "bond_A": 2.133, "bader_charge_e": 2.73}, "Zr": {"coordination": 6.8, "bond_A": 2.145, "bader_charge_e": 2.69}, "O": {"coordination": 3.4, "bond_A": 2.138, "bader_charge_e": -1.36}}, "mean_stress_in_the_plane_GPa": -0.1}, "r²SCAN": {"a_b_c_A": [5.265, 5.051, 5.078]}, "PBEsol": {"a_b_c_A": [5.242, 5.034, 5.055]}, "LDA": {"a_b_c_A": [5.197, 4.997, 5.013]}, "gap_eV": {"r²SCAN+rVV10": 4.58, "r²SCAN": 4.58, "PBEsol": 4.03, "LDA": 4.06, "HSE06": 5.72}, "last_filled_and_first_empty_levels'_shifts_from_the_polar_phase_eV": {"HSE06": [0.0, 0.0]}}}, "r²SCAN+rVV10_structure_of_the_polar_phase": {"cell_A": [[10.5, 0.005, -0.001], [0.0, 10.08, 0.0], [-0.001, 0.005, 10.125]], "fractional_positions": {"Hf": "0.0159 0.0089 0.0001; 0.0159 0.0094 0.4998; 0.9834 0.2406 0.7494; 0.0161 0.5090 0.5006; 0.9841 0.7411 0.2505; 0.2662 0.2418 0.5001; 0.2661 0.7411 0.4998; 0.4839 0.2417 0.2505; 0.4842 0.2416 0.7503; 0.5164 0.5087 0.0003; 0.5162 0.5085 0.5002; 0.4840 0.7405 0.2501; 0.7338 0.0096 0.7502; 0.7659 0.2406 0.9996; 0.7659 0.2412 0.5003; 0.7661 0.7417 0.0006", "Zr": "0.9843 0.2415 0.2504; 0.0145 0.5084 0.9995; 0.9839 0.7425 0.7501; 0.2343 0.0078 0.2503; 0.2340 0.0091 0.7491; 0.2658 0.2417 0.9997; 0.2346 0.5086 0.2504; 0.2344 0.5081 0.7493; 0.2652 0.7410 0.9998; 0.5159 0.0086 0.9999; 0.5153 0.0092 0.4994; 0.4849 0.7412 0.7498; 0.7345 0.0086 0.2496; 0.7341 0.5081 0.2502; 0.7343 0.5076 0.7502; 0.7660 0.7420 0.4999", "O": "0.1330 0.1434 0.1250; 0.1168 0.1449 0.3763; 0.1324 0.1462 0.6247; 0.1150 0.1449 0.8749; 0.0655 0.4106 0.1816; 0.1827 0.4106 0.4329; 0.0644 0.4105 0.6816; 0.1838 0.4110 0.9320; 0.1326 0.6450 0.1264; 0.1164 0.6457 0.3761; 0.1337 0.6448 0.6245; 0.1163 0.6446 0.8754; 0.0653 0.9099 0.1807; 0.1836 0.9108 0.4331; 0.0646 0.9120 0.6803; 0.1832 0.9113 0.9314; 0.3842 0.1060 0.1259; 0.3664 0.1073 0.3753; 0.3833 0.1071 0.6250; 0.3671 0.1063 0.8746; 0.3159 0.3388 0.1821; 0.4328 0.3409 0.4306; 0.3156 0.3385 0.6809; 0.4343 0.3405 0.9299; 0.3843 0.6052 0.1252; 0.3670 0.6061 0.3756; 0.3834 0.6055 0.6241; 0.3672 0.6047 0.8755; 0.3165 0.8384 0.1823; 0.4335 0.8395 0.4305; 0.3151 0.8392 0.6800; 0.4333 0.8399 0.9311; 0.6333 0.1460 0.1254; 0.6167 0.1468 0.3756; 0.6336 0.1457 0.6259; 0.6175 0.1457 0.8749; 0.5647 0.4107 0.1812; 0.6831 0.4106 0.4328; 0.5645 0.4104 0.6810; 0.6834 0.4101 0.9329; 0.6329 0.6454 0.1254; 0.6156 0.6447 0.3755; 0.6332 0.6438 0.6253; 0.6166 0.6447 0.8767; 0.5657 0.9101 0.1823; 0.6840 0.9117 0.4321; 0.5658 0.9120 0.6825; 0.6845 0.9105 0.9309; 0.8833 0.1054 0.1241; 0.8667 0.1060 0.3761; 0.8829 0.1049 0.6250; 0.8665 0.1048 0.8749; 0.8154 0.3393 0.1795; 0.9323 0.3407 0.4321; 0.8152 0.3378 0.6814; 0.9330 0.3389 0.9296; 0.8832 0.6067 0.1257; 0.8678 0.6056 0.3756; 0.8839 0.6052 0.6254; 0.8654 0.6067 0.8760; 0.8157 0.8385 0.1817; 0.9342 0.8410 0.4300; 0.8151 0.8403 0.6819; 0.9335 0.8400 0.9330"}}, "run_times": ["one phase's search with PET-MAD, and its r²SCAN+rVV10 relaxations in our DFT code, 5 runs (96 atoms): 59 to 85 s each on 4 vCPUs (AMD EPYC).", "tighter r²SCAN+rVV10 relaxations of the phases in our DFT code, 6 runs (96 atoms): 56 to 124 s each on 8 vCPUs (AMD EPYC, AMD EPYC 9755, Intel Xeon).", "one phase's r²SCAN+rVV10 relaxations in our DFT code as a clamped film, with starts and steps from PET-MAD, 7 runs (96 atoms): 52 to 772 s each on 8 vCPUs (AMD EPYC 9755, Intel Xeon).", "r²SCAN+rVV10 single points in our DFT code, with a search for lower electronic states and Bader charges (96 atoms): 1,498 s on 8 vCPUs (AMD EPYC).", "the phases, bands and saddle relaxed again in r²SCAN, in our DFT code, with steps from PET-MAD, 2 runs (96 atoms): 73 to 1,696 s each on 8 vCPUs (AMD EPYC, AMD EPYC 9755).", "tighter r²SCAN relaxations of the phases in our DFT code, 2 runs (96 atoms): 52 to 180 s each on 8 vCPUs (AMD EPYC, AMD EPYC 9755).", "r²SCAN single points in our DFT code, with a search for lower electronic states (96 atoms): 583 s on 8 vCPUs (AMD EPYC).", "the phases, bands and saddle relaxed again in PBEsol, in our DFT code, with steps from PET-MAD, 2 runs (96 atoms): 66 to 1,082 s each on 8 vCPUs (AMD EPYC, AMD EPYC 9755).", "tighter PBEsol relaxations of the phases in our DFT code, 2 runs (96 atoms): 61 to 143 s each on 8 vCPUs (AMD EPYC 9755, Intel Xeon).", "PBEsol single points in our DFT code, with a search for lower electronic states (96 atoms): 136 s on 8 vCPUs (AMD EPYC).", "the phases, bands and saddle relaxed again in LDA, in our DFT code, with steps from PET-MAD, 2 runs (96 atoms): 71 to 1,716 s each on 8 vCPUs (AMD EPYC, AMD EPYC 9755).", "tighter LDA relaxations of the phases in our DFT code, 2 runs (96 atoms): 35 to 134 s each on 8 vCPUs (AMD EPYC, AMD EPYC 9755).", "LDA single points in our DFT code, with a search for lower electronic states (96 atoms): 135 s on 8 vCPUs (AMD EPYC).", "HSE06 single points in our DFT code, with a search for lower electronic states, 3 runs (96 atoms): 64 to 75 s each on one H100.", "r²SCAN+rVV10 single points in our DFT code, with a search for lower electronic states (96 atoms): 206 s on 8 vCPUs (AMD EPYC 9755)."]}